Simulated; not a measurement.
{"formula": "Ba3Ce2ThBi6", "space_group": "C2/m", "property": "Bader charges", "method": {"name": "r²SCAN+rVV10, with Bader's analysis of the density", "program": "our DFT code", "known_error": "In our tests on over 100 crystals, our DFT code's and VASP's mean charges of an element differed by 0.01 e in the median, and by about 0.3 e at most, in perchlorates, where our DFT code's match a calculation with all the electrons."}, "notes": ["A Bader charge is not an oxidation state: in a salt it's usually smaller, and in an alloy it also counts how the atoms share the space.", "Our own script averages the atoms' charges, and gives any maximum of the density on a bond between two like atoms of a non-metal or metalloid to those atoms.", "Electrons between the atoms, as in an electride, count as an atom's unless the density has a maximum there.", "The values leave out spin–orbit coupling.", "The remaining notes are on the crystal's structure and ground state.", "r²SCAN leaves the 4f electron of trivalent Ce at the Fermi level, which can make an insulator a metal. A partly filled 4f shell has several states in r²SCAN, and a calculation can end in one that is up to 0.1 eV per atom above the lowest."], "caution": "The crystal's structure or ground state is in some doubt; see the notes after the results.", "structure": {"cell": {"a": 8.267, "b": 14.316, "c": 8.37, "beta": 109.22}, "sites": [["Ba", "2a", 0, 0, 0], ["Ba", "4g", 0, 0.3336, 0], ["Ce", "4h", 0, 0.1668, 0.5], ["Th", "2d", 0, 0.5, 0.5], ["Bi", "4i", 0.2371, 0, 0.7154], ["Bi", "8j", 0.2392, 0.3327, 0.7155]], "relaxed_in": "r²SCAN+rVV10", "starting_structure": "a calculated one from the Alexandria database"}, "values": {"mean_charges_e": {"Ba": 1.28, "Ce": 1.5, "Th": 1.77, "Bi": -1.44}, "mean_basin_volumes_Å3": {"Ba": 30.5, "Ce": 24.1, "Th": 27.1, "Bi": 50.1}}, "ground_state": {"method": "r²SCAN+rVV10", "program": "our DFT code", "energy_above_hull_meV_per_atom": 58, "magnetic_order": "antiferromagnetic"}, "notes_on_the_results": {"notes": ["The remaining notes are on the crystal's structure and ground state.", "Only some starts reach its moments, and DFT often gives such a metal moments that the real one lacks, so this one's may not be real.", "Spin–orbit coupling takes the ground state's density of states at the Fermi level from 0.29 to 0.48 per eV per atom."]}, "run_times": {"this_property": ["Our DFT code, r²SCAN+rVV10 single point with Bader charges (12 atoms, 192 k-points, spin-polarised): 7.8 min on 16 vCPUs (Intel Xeon)."]}}